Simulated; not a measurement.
{"formula": "Sr2Si", "space_group": "Pnma", "property": "point defect", "of": {"defect": "interstitial Si"}, "method": {"name": "HSE06 supercell at one k-point, with the atoms held where r²SCAN left them after a search in PBEsol, and corrected for its size", "program": "VASP 6.6.1, with our DFT code for the band gap and the permittivities, and pydefect 0.10.1 for the correction", "known_error": "This sort of defect wasn't checked systematically, but donors' levels deeper than 0.1 eV were 0.3 eV from measured ones on average, and anion vacancies' 0.5 eV."}, "notes": ["Charges from +4 to −2 were calculated, in a supercell of 48 atoms whose images lie 12.6 Å apart. There, at one mean-value k-point, away from Γ, VASP relaxed 29 defect structures with PBEsol, and then, with r²SCAN, the best at each charge that the defect held. A relaxation stops, often at its first step in the second functional, once it is predicted to gain under 4 meV more in the first or 8 meV in the second, and that gain is counted. One that runs out of steps may have up to 50 meV left. The size correction (after Kumagai and Oba) uses a static permittivity of 22 to 26 by axis.", "VASP then ran HSE06 on six of the defect's structures and on the perfect cell, with the atoms held. Those are the states that were stable in r²SCAN or might become so, and the hybrid hasn't tested any other charge. The valence-band top is the perfect cell's highest level, moved by r²SCAN's step from its k-point to the true top, and the gap of 0.8 eV is HSE06's by our DFT code.", "Each charge's spin was chosen at a k-point that splits degenerate levels, and in PBEsol unless another came close there, so a higher one may be the true one. Only its likeliest places were calculated, so a lower one may have been missed. Only the nearest neighbours are listed, so longer bonds may be left out."], "caution": "Some of these results are doubtful; see the notes after them.", "values": {"host_band_gap_eV": 0.82, "stable_charges": null, "transition_levels": [{"charges": "+2/+1", "above_valence_band_eV": 0.24, "below_conduction_band_eV": 0.58}, {"charges": "+1/-1", "above_valence_band_eV": null, "below_conduction_band_eV": null}, {"charges": "-1/-2", "above_valence_band_eV": 0.78, "below_conduction_band_eV": 0.04}]}, "structure": {"cell": {"a": 8.132, "b": 5.142, "c": 9.58}, "sites": [["Sr", "4c", 0.0187, 0.25, 0.1739], ["Sr", "4c", 0.1506, 0.25, 0.5785], ["Si", "4c", 0.2532, 0.25, 0.8985]], "relaxed_in": "r²SCAN", "starting_structure": "a measured one from the Crystallography Open Database"}, "ground_state": {"method": "r²SCAN", "program": "our DFT code", "energy_above_hull_meV_per_atom": 0, "magnetic_order": "none"}, "notes_on_the_results": {"notes": ["The study in r²SCAN has these doubts. The closed shell at a charge of 0 came out unstable beside a stable open one, from whose structure it wasn't started. So a lower form or spin of it may have been missed, and its energy and levels aren't settled. That charge may be the lowest in mid-gap, so the energy there isn't settled. The hybrid ran only on its structures, so a level beside a charge of 0 isn't settled here either.", "As the Fermi level rises through the gap, the defect's charge seems to go from +2 to +1, then −1, then −2. (+2/+1) lies 0.24 eV above the valence-band top and 0.58 eV below the conduction-band bottom. (+1/−1) isn't settled, and came out 0.57 eV above the valence-band top and 0.25 eV below the conduction-band bottom. It takes more than one electron at once, but there the charge 0 lies 0.05 eV higher, so near that a negative U isn't shown. (−1/−2) lies 0.78 eV above the valence-band top and 0.04 eV below the conduction-band bottom.", "Counting from the valence-band top, the study from r²SCAN's energies, in the same gap, has (+2/+1) at 0.30 eV; (+1/−1) at 0.59 eV. Not all of that study's levels are settled.", "At a charge of +2, it has 2 Si at 2.31 to 2.41 Å. At a charge of +1, with one unpaired electron and 37% of the atoms' spin on one Si, it has 2 Si at 2.35 to 2.46 Å. At a charge of −1, with one unpaired electron and 49% of the atoms' spin on two Si, it has 1 Si at 2.29 Å, and one Si atom has moved 1.0 Å away from it. At a charge of −2, it has 1 Si at 2.35 Å, and one Si atom has moved 1.3 Å away from it.", "That near the valence-band top, and at so high a charge, (+2/+1) may not lie in the gap at all, given the error of the correction for the cell's size. That near the conduction-band bottom, and at so high a charge, (−1/−2) may not lie in the gap at all, given the error of the correction for the cell's size.", "The remaining notes are on the crystal's structure and ground state.", "At its size, the gap in r²SCAN is typically 20 to 40% too narrow, by our tests, and can be under half the real one."]}, "run_times": {"this_property": ["Our DFT code, r²SCAN single point (12 atoms, 24 k-points): 4 s on 4 vCPUs (Intel Xeon 6975P-C).", "Our DFT code, HSE06 single point with band energies (12 atoms, 54 k-points, bands at 3 k-points): 86 s on 32 vCPUs (AMD EPYC).", "Our DFT code, r²SCAN single point with band energies (12 atoms, 54 k-points, bands at 4 k-points): 6 s on 4 vCPUs (AMD EPYC 9R45).", "Our DFT code, r²SCAN DFPT Γ-point phonons, permittivity and Born charges with their ground state (12 atoms, 108 k-points, further k-points of its own for the field's response): 5.6 min on 4 vCPUs (Intel Xeon 6975P-C).", "pydefect, finite-size charge corrections, 33 runs: 1 to 3 s each on 4 vCPUs (AMD EPYC), summing to 70 s.", "Its runs, timed or not, include those on the perfect crystal, and the semilocal search for the defect's structures."]}}